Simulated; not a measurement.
{"formula": "Ca3Ir2Zn", "space_group": "R-3c", "property": "optical response and colour of a metal", "method": {"name": "r²SCAN", "program": "dft", "known_error": "In our tests on 21 metals, its reflectance near 633 nm missed the measured one by 4 percentage points in the median, but by 19 to 28 in copper, TiN and AuAl₂, and in an earlier test by 38 in VN."}, "notes": ["The spectrum is that of independent particles, without local fields or spin–orbit coupling. The free electrons' damping isn't calculated, but taken as 0.1 eV. The transitions between bands are smeared by 0.1 eV, and their lifetimes, which would smooth peaks and dips, are left out.", "The lowest plasmon is taken as the first energy at which ε₁ rises through zero with an ε₂ under 2, or under 5 if that zero is sharp. The strongest peak of energy loss can lie far higher. Over 8 eV ε₁ often grazes zero, so the plasmon can be many eV wide, and another zero could have counted. Its energy hasn't been tested against measurement."], "structure": {"cell": {"a": 8.249, "c": 14.753}, "sites": [["Ca", "18e", 0.3223, 0, 0.25], ["Ir", "12c", 0, 0, 0.1644], ["Zn", "6b", 0, 0, 0]], "relaxed_in": "r²SCAN", "starting_structure": "a calculated one from the Alexandria database"}, "values": {"unscreened_plasma_energy_of_free_electrons_eV": 3.93, "least_unscreened_plasma_energy_over_polarisations_eV": 2.24, "polarisation_of_plasmon_and_onset": "along c", "lowest_plasmon_eV": 9.17, "interband_onset_eV": null, "reflectance_percent": {"450 nm": 43, "550 nm": 46, "633 nm": 49, "650 nm": 49}, "permittivity_at_633_nm": {"ε1": -2.1, "ε2": 12}, "interband_ε2": {"0.5 eV": 9.8, "0.75 eV": 8.6, "1 eV": 11, "1.25 eV": 13, "1.5 eV": 16, "2 eV": 11, "3 eV": 7.7, "5 eV": 5.9}, "plasmonic_quality_−ε1/ε2_at_633_nm": 0.18, "colour_CIELAB": {"L*": 74, "a*": 0, "b*": 4, "C*": 4}, "sunlight_absorbed_by_an_opaque_piece_percent": 52, "daylight_through_a_10_nm_film_percent": 36, "width_of_hyperbolic_range_eV": 0.01, "absorption_of_a_small_sphere_in_water_um2_per_um3": {"400 to 700 nm": 18, "700 to 1350 nm": 5.7}, "mean_interband_ε2_from_800_to_2500_nm": 12}, "ground_state": {"method": "r²SCAN", "program": "dft", "energy_above_hull_meV_per_atom": 91, "magnetic_order": "none"}, "notes_on_the_results": {"notes": ["A reflectance is a flat surface's at normal incidence, and the colour is that of its mirror reflection in daylight. They and ε are means over polarisations. The film is free-standing, and the sunlight is AM1.5G. The sphere is far smaller than the wavelength, and a value for a range is a mean over photon energy.", "The crystal is so anisotropic that the film is calculated from the whole tensor of ε, and not from its mean. The film's value is the daylight that passes through flat grains which are much wider than the wavelength, averaged over all their orientations, for unpolarised light that falls face on. A single crystal 10 nm thick would pass 34 to 43%, depending on its orientation. A film whose grains are far smaller than its thickness would pass 37%, by Bruggeman's effective medium. We haven't tested either model of the grains against a measured film, and grains of a size between them can give a value outside both.", "The free electrons' plasma energy is 3.93 eV (2.2 across c and 6.0 along c). The plasmon is given for light polarised along c, where the crystal conducts best. With the transitions between bands, the lowest plasmon lies at 9.17 eV, where that polarisation's ε₁ rises through zero and ε₂, with the free electrons' part, is 1.2.", "Up to 8 eV, the mean ε₂ of the transitions between bands has local peaks of 16 at 1.5 eV and 8.7 at 4.4 eV. For light polarised along c, the ε₂ of the transitions between bands is already over 1 at 0.3 eV, the lowest energy that is looked at, so no onset is given. A clear window, in which it stays under 1 just above the plasmon, is looked for only where the plasmon lies under 5 eV.", "At 633 nm, by axis, ε is 5.1 + 9.7i across c and −16 + 15i along c. Depending on the polarisation, it reflects 36% across c and 74% along c, a contrast of 39 points by the unrounded values.", "The absorption of a small sphere of it in water has no strong, clear peak between 0.5 and 5 eV, but rises to 94 μm² per μm³ by 5 eV. The sphere's plasmon needs ε₁ near −3.5 and a small ε₂.", "From 0.65 eV to 4.67 eV, ε₁ is negative for one polarisation and positive for another. But to count as hyperbolic it has to be larger in size than ε₂ in both, and no such range is 0.05 eV wide. Within that stretch it comes nearest at 0.88 eV, where ε is 8.3 + 8.3i across c and −47 + 20i along c."]}, "run_times": {"this_property": ["r²SCAN single point with independent-particle optics (12 atoms, 243 k-points, 208 bands, k·p interpolation between the k-points): 4.1 min on 4 vCPUs (Intel Xeon)."]}}